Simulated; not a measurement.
{"material": "amorphous B₄₄N₄₁H₈C₇ at 2.928 g/cm³", "nominal_atomic_percent": {"B": 44.0, "C": 7.0, "H": 8.0, "N": 41.0}, "how_its_cells_were_made": "Learned potentials (NEPs) cooled 6 melts of about 106 atoms (starting temperature 4000 K) at 35 to 560 K/ps, at the stated density. Of several coolings of each, the amorphous one of lowest energy was annealed by the learned potential PET-MAD. The amorphous ones were 6 from NEP89. VASP, in r²SCAN+rVV10 without spin, then relaxed each glass's atoms at 0 K. Springs hindered gas molecules from forming while it was hot. The density is an input. So fast a quench leaves far more dangling bonds than a real film has, and the composition may really crystallise or unmix.", "cell": "Number 3 of 6. One cell's values scatter about the glass's.", "atoms_in_the_cell": {"B": 47, "C": 7, "H": 9, "N": 44}, "structure": {"method": "A learned potential's quench, last relaxed in r²SCAN+rVV10 by our DFT code.", "cubic_cell_side_angstrom": 8.839, "positions_angstrom": {"B": [[5.94, 0.28, 1.31], [1.71, 7.95, 0.77], [3.93, 7.48, 1.96], [7.9, 1.17, 1.51], [7.72, 8.12, 8.53], [3.46, 4.91, 4.96], [1.72, 5.76, 6.86], [2.01, 1.74, 3.48], [8.72, 0.87, 4.05], [5.88, 4.2, 5.82], [3.02, 2.89, 0.35], [3.06, 7.42, 7.41], [4.28, 2.28, 5.1], [5.31, 4.31, 0.84], [0.09, 4.74, 8.66], [7.35, 5.84, 0.71], [0.87, 4.82, 4.64], [4.04, 4.97, 7.6], [2.16, 6.29, 2.97], [5.51, 7.44, 3.75], [5.13, 6.6, 5.99], [5.78, 4.94, 2.7], [0.65, 7.98, 7.15], [4.0, 0.38, 4.02], [5.0, 2.54, 7.6], [7.28, 5.8, 4.3], [6.67, 1.82, 5.75], [8.25, 5.24, 6.45], [5.4, 6.86, 0.16], [7.68, 3.29, 7.33], [1.92, 1.04, 5.69], [1.69, 3.88, 2.35], [4.78, 2.37, 2.43], [7.12, 8.17, 5.62], [3.45, 4.34, 2.51], [0.04, 5.7, 2.33], [0.11, 7.09, 4.29], [2.24, 6.97, 5.13], [7.18, 3.08, 3.5], [7.13, 3.43, 0.83], [4.01, 0.41, 0.12], [8.46, 0.87, 6.9], [4.72, 0.2, 6.39], [3.02, 5.62, 0.52], [6.14, 0.89, 4.01], [1.91, 0.95, 8.1], [7.75, 8.12, 3.03]], "C": [[2.28, 0.5, 2.6], [5.31, 1.82, 1.16], [6.83, 6.87, 8.75], [8.81, 0.42, 2.43], [2.74, 3.09, 3.57], [7.97, 8.28, 6.91], [4.75, 6.34, 2.89]], "H": [[0.35, 6.76, 8.77], [4.61, 8.16, 4.38], [5.82, 0.77, 8.0], [1.09, 2.85, 2.14], [3.03, 3.21, 7.08], [0.55, 3.66, 4.8], [1.05, 2.73, 8.41], [8.56, 2.95, 2.08], [3.38, 7.14, 4.98]], "N": [[7.69, 2.02, 6.79], [1.11, 5.04, 3.07], [4.63, 5.46, 0.14], [7.08, 4.42, 6.62], [1.14, 0.78, 6.9], [3.73, 3.42, 7.79], [3.39, 8.67, 2.82], [4.44, 7.61, 6.74], [8.81, 5.56, 0.98], [4.86, 1.65, 3.76], [4.67, 5.17, 6.06], [6.29, 8.59, 2.95], [8.54, 5.76, 5.12], [2.63, 4.23, 1.19], [3.4, 3.41, 4.66], [6.05, 0.45, 5.54], [1.81, 2.16, 8.76], [4.84, 1.0, 7.71], [5.44, 2.76, 6.03], [2.83, 5.85, 7.85], [1.79, 7.31, 6.51], [8.18, 8.36, 4.53], [6.26, 6.89, 5.02], [0.54, 7.75, 8.67], [1.51, 7.22, 3.93], [2.74, 8.63, 8.5], [2.11, 5.25, 5.46], [6.61, 4.78, 1.39], [7.57, 2.64, 2.04], [2.58, 6.78, 1.46], [6.59, 4.41, 3.95], [4.76, 3.86, 2.26], [4.81, 8.13, 0.82], [3.51, 5.57, 3.43], [7.2, 0.47, 0.5], [3.85, 1.76, 1.02], [1.29, 0.03, 1.89], [8.2, 3.55, 8.66], [7.99, 6.58, 3.08], [5.77, 2.9, 0.2], [0.48, 5.19, 7.36], [3.48, 0.92, 5.47], [1.17, 1.44, 4.58], [7.33, 1.89, 4.3]]}}, "density": {"method": "It's an input.", "g_per_cm3": 2.93}, "pressure": {"method": "The static pressure at that density, in r²SCAN+rVV10 by our DFT code.", "known_error": "It was within 1.5 GPa of VASP's in 19 films. It depends on the quench, and isn't a prediction of a deposited film's stress.", "gpa": 9.7}, "thermal_conductivity": {"method": "Calculated by the harmonic theory of Allen and Feldman, in r²SCAN+rVV10 without spin, by our plane-wave PAW DFT code. That relaxed the cell's atoms again at its volume, to 0.003 eV/Å, and found its force constants by perturbation theory, at 500 eV and the k-point (¼, ¼, ¼). They were interpolated to 4×4×4 wavevectors. The long-ranged forces of the Born charges are left out in this cell, where the filled and empty levels at that k-point, which may be a defect's, lie within 0.5 eV, and the levels there are smeared by 0.05 eV. A mode's diffusivity sums its couplings to the others by the heat flux, and we gave that sum's delta function a Gaussian's standard deviation of 2.5 meV, which is four spacings of the lower half of the modes. The modes have Bose–Einstein statistics, and the structure is frozen at every temperature. Anharmonicity, the long free paths of sound waves, any electrons' heat and a film's interfaces are left out.", "known_error": "It failed its check, and can read far too low. For 17 films of silicon nitride, silicon and carbon at room temperature, it gave a median 0.7 of the measured value, and 0.4 to 1.0 for eight in ten. It told them apart no better than one constant does. Hydrogenated silicon came out at a third of the measured value, and a bulk diamond-like carbon at under a tenth. Three carbon films read 0.8 to 1.5 at room temperature, and 0.4 to 0.9 at 100 K.", "cautions": ["Some of these results are doubtful; see the notes after them."], "at_300_k_w_per_m_k": 1.89, "along_x_y_and_z_at_300_k_w_per_m_k": [1.83, 2.04, 1.81], "by_temperature_w_per_m_k": {"100 K": 0.436, "150 K": 0.828, "200 K": 1.23, "250 K": 1.59, "300 K": 1.89, "400 K": 2.35, "500 K": 2.64, "600 K": 2.84}, "notes_on_the_results": {"cautions": ["In this cell, halving or doubling the Gaussian changes the value at 300 K by 11%.", "In this cell, halving or doubling the Gaussian changes the value at 100 K by 34%."]}}, "run_times": ["r²SCAN+rVV10 relaxation, perturbation theory and Allen–Feldman sums in our DFT code (107 atoms): 243 s on 16 vCPUs (AMD EPYC)."]}